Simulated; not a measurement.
{"formula": "Pt7Ga3", "space_group": "C2/m", "property": "electric field gradients and quadrupole couplings", "method": {"name": "r²SCAN", "program": "dft", "known_error": "These runs use's own PAW data, which differ from the ground state's."}, "notes": ["The gradients are for atoms at rest. Vzz is the tensor's principal value of largest size. A coupling is the size of eQVzz/h, for the isotope's tabulated quadrupole moment Q (Stone, IAEA, INDC(NDS)-0833, 2021). A site's number counts its element's sites in the structure's order.", "Spin–orbit coupling is left out, which can move the gradients at and beside Pt. In our tests it moved some heavy elements' by next to nothing, and Bi's in Bi₂Se₃ by over half."], "caution": "Some of these results are doubtful; see the notes after them.", "structure": {"cell": {"a": 13.791, "b": 4.086, "c": 5.492, "beta": 104.76}, "sites": [["Pt", "2a", 0, 0, 0], ["Pt", "4i", 0.2062, 0, 0.635], ["Pt", "4i", 0.3746, 0, 0.1122], ["Pt", "4i", 0.4197, 0, 0.6429], ["Ga", "2c", 0, 0, 0.5], ["Ga", "4i", 0.1926, 0, 0.1582]], "relaxed_in": "r²SCAN", "starting_structure": "a calculated one from the Alexandria database"}, "values": {"sites": {"Pt1": {"Vzz_1e21_V_per_m2": -11.8, "asymmetry": 0.31, "Vzz_axis": "along b"}, "Pt2": {"Vzz_1e21_V_per_m2": -7.69, "asymmetry": 0.88, "Vzz_axis": "along b"}, "Pt3": {"Vzz_1e21_V_per_m2": -9.9, "asymmetry": 0.07, "Vzz_axis": "at 75° to its shortest bond (to Ga)"}, "Pt4": {"Vzz_1e21_V_per_m2": -9.5, "asymmetry": 0.57, "Vzz_axis": "at 83° to its shortest bond (to Ga)"}, "Ga1": {"Vzz_1e21_V_per_m2": 7.82, "asymmetry": 0.31, "isotope": "69Ga", "quadrupole_coupling_size_MHz": 32.4, "highest_NQR_line_MHz": 16.4}, "Ga2": {"Vzz_1e21_V_per_m2": 4.8, "asymmetry": 0.03, "isotope": "69Ga", "quadrupole_coupling_size_MHz": 19.8, "highest_NQR_line_MHz": 9.92}}}, "ground_state": {"method": "r²SCAN", "program": "dft", "energy_above_hull_meV_per_atom": 18, "magnetic_order": "none"}, "notes_on_the_results": {"notes": ["By Löwdin's projections in the DFT code, Pt1's d orbitals hold 9.03 electrons, and dxy + dx²−y² − (dxz + dyz)/2 − dz² is −0.01, with z along the axis of Vzz; Pt3's d orbitals hold 9.03 electrons, and dxy + dx²−y² − (dxz + dyz)/2 − dz² is +0.01, with z along the axis of Vzz; Pt4's d orbitals hold 9.04 electrons, and dxy + dx²−y² − (dxz + dyz)/2 − dz² is −0.03, with z along the axis of Vzz. These counts move charge from anions to cations, so they compare only between sites with like neighbours, and to about 0.03 electron. A positive imbalance makes Vzz more positive, but uneven p orbitals, which aren't counted, often outweigh it.", "The gradient at Pt1, Pt2, Pt3 and Pt4 is what is left of large parts that cancel.", "At Ga1 and Ga2, a coarser mesh of k-points may change the gradient by up to a quarter, or by 0.04 × 10²¹ V/m² where it is small.", "We haven't compared a gradient at Pt1, Pt2, Pt3 and Pt4 with measurement, so the known error doesn't cover it.", "Where the asymmetry is near 1, Vzz's sign and axis say little."]}, "run_times": {"this_property": ["r²SCAN single point with electric field gradients (10 atoms, 2,880 k-points): 82 s on 16 vCPUs (Intel Xeon).", "r²SCAN single point with electric field gradients on a coarser k-mesh as a check (10 atoms, 1,440 k-points): 77 s on 16 vCPUs (Intel Xeon).", "r²SCAN single point (10 atoms, 648 k-points): 11 s on 16 vCPUs (AMD EPYC).", "Together these used 45 vCPU-minutes."]}}